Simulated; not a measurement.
{"formula": "CuMoO4", "space_group": "P2_1/c", "property": "magnetic ground state among collinear orders", "method": {"name": "r²SCAN", "program": "dft", "known_error": "On insulators without a U in our tests, it told rightly whether a magnet has a net moment or is an antiferromagnet in 124 of 135, missed measured ordered moments by 0.4 μB on average, and gave an order to 9 of 22 that really have none. Its competing phases and elements may have used any of our builds. Put on one zero, their energies agreed within 0.13 meV per atom in nine of ten, but about one magnetic run in fifty ended in another state."}, "notes": ["The moments are spins alone, and a site's is that within a sphere whose radius is about 0.4 of its atom's shortest bond.", "A label such as Cu1 counts that element's sites, in the structure's order."], "caution": "Some of these results are doubtful; see the notes after them.", "structure": {"cell": {"a": 8.255, "b": 9.395, "c": 9.926, "beta": 125.85}, "sites": [["Cu", "4e", 0.0132, 0.0044, 0.1719], ["Cu", "4e", 0.4118, 0.5065, 0.7354], ["Mo", "4e", 0.1512, 0.6895, 0.1119], ["Mo", "4e", 0.3634, 0.2261, 0.9107], ["O", "4e", 0.0538, 0.1481, 0.5837], ["O", "4e", 0.1077, 0.6221, 0.2542], ["O", "4e", 0.1549, 0.6102, 0.6022], ["O", "4e", 0.1903, 0.1363, 0.9309], ["O", "4e", 0.2611, 0.1081, 0.288], ["O", "4e", 0.355, 0.6078, 0.1253], ["O", "4e", 0.4548, 0.7168, 0.8891], ["O", "4e", 0.4778, 0.1046, 0.8579]], "relaxed_in": "r²SCAN", "starting_structure": "a calculated one from the Open Quantum Materials Database"}, "values": {"magnetic_order": "antiferromagnetic", "kind_of_order_is_decided_in_this_method": true, "net_moment_μB_per_formula_unit": 0.0, "site_moments_μB": {"Cu1": [0.68, -0.68], "Cu2": [0.67, -0.67], "O2": [0.07, -0.07], "O4": [0.06, -0.06], "O6": [0.06, -0.06], "O8": [0.05, -0.05]}, "list_of_orders": [{"order": "the ground state's order (spins opposed in all of the Cu1–Cu2 pairs at 2.95 Å, all of the Cu1–Cu1 pairs at 3.28 Å and all of the Cu2–Cu2 pairs at 4.88 Å)", "energy_meV_per_magnetic_atom": -2.5}, {"order": "spins opposed in all of the Cu1–Cu2 pairs at 2.95 Å, none of the Cu1–Cu1 pairs at 3.28 Å and all of the Cu2–Cu2 pairs at 4.88 Å", "energy_meV_per_magnetic_atom": -2.3}, {"order": "spins opposed in all of the Cu1–Cu2 pairs at 2.95 Å, all of the Cu1–Cu1 pairs at 3.28 Å and none of the Cu2–Cu2 pairs at 4.88 Å", "energy_meV_per_magnetic_atom": -1.3}, {"order": "parallel spins", "energy_meV_per_magnetic_atom": 0}]}, "ground_state": {"method": "r²SCAN", "program": "dft", "energy_above_hull_meV_per_atom": 0}, "notes_on_the_results": {"notes": ["By their coarse meshes of k-points, the list's energies can be several meV off.", "Spins are opposed in all of the Cu1–Cu2 pairs at 2.97 Å and in all of the Cu1–Cu1 pairs at 3.29 Å.", "This is the lowest state found from 54 collinear starts. The list's distances and energies, per Cu, are from rougher runs with fewer k-points, on the structure relaxed from parallel spins. With the two compared states relaxed and with the full k-points, this state lies 3.4 meV per Cu below parallel spins. The list leaves out further states, from −0.9 up.", "Without a U, the gap in r²SCAN of a compound with moments on an open d shell can be several times too narrow."]}}